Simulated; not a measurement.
{"formula": "Mg3Pt12In", "space_group": "P4/mmm", "property": "optical response and colour of a metal", "method": {"name": "r²SCAN", "program": "dft", "known_error": "In our tests on 21 metals, its reflectance near 633 nm missed the measured one by 4 percentage points in the median, but by 19 to 28 in copper, TiN and AuAl₂, and in an earlier test by 38 in VN."}, "notes": ["The spectrum is that of independent particles, without local fields or spin–orbit coupling. The free electrons' damping isn't calculated, but taken as 0.1 eV. The transitions between bands are smeared by 0.1 eV, and their lifetimes, which would smooth peaks and dips, are left out.", "A reflectance is a flat surface's at normal incidence, and the colour is that of its mirror reflection in daylight. They and ε are means over polarisations. The film is free-standing and has that mean ε, and the sunlight is AM1.5G. The sphere is far smaller than the wavelength, and a value for a range is a mean over photon energy. The dip is the lowest clear local minimum from 390 to 750 nm, and its place is only rough.", "The lowest plasmon is taken as the first energy at which ε₁ rises through zero with an ε₂ under 2, or under 5 if that zero is sharp. The strongest peak of energy loss can lie far higher. Over 8 eV ε₁ often grazes zero, so the plasmon can be many eV wide, and another zero could have counted. Its energy hasn't been tested against measurement."], "structure": {"cell": {"a": 3.948, "c": 15.825}, "sites": [["Mg", "1a", 0, 0, 0], ["Mg", "2g", 0, 0, 0.2472], ["Pt", "1c", 0.5, 0.5, 0], ["Pt", "1d", 0.5, 0.5, 0.5], ["Pt", "2h", 0.5, 0.5, 0.2468], ["Pt", "4i", 0, 0.5, 0.1235], ["Pt", "4i", 0, 0.5, 0.3699], ["In", "1b", 0, 0, 0.5]], "relaxed_in": "r²SCAN", "starting_structure": "a calculated one from the Alexandria database"}, "values": {"unscreened_plasma_energy_of_free_electrons_eV": 5.08, "least_unscreened_plasma_energy_over_polarisations_eV": 4.36, "polarisation_of_plasmon_and_onset": "across c", "lowest_plasmon_eV": 19.74, "interband_onset_eV": null, "reflectance_percent": {"450 nm": 66, "550 nm": 68, "633 nm": 63, "650 nm": 61}, "permittivity_at_633_nm": {"ε1": -2.6, "ε2": 33}, "dip_in_reflectance": {"wavelength_nm": 670, "reflectance_percent": 61}, "interband_ε2": {"0.5 eV": 59, "0.75 eV": 36, "1 eV": 33, "1.25 eV": 36, "1.5 eV": 31, "2 eV": 33, "3 eV": 12, "5 eV": 5.9}, "plasmonic_quality_−ε1/ε2_at_633_nm": 0.08, "colour_CIELAB": {"L*": 86, "a*": -3, "b*": 1, "C*": 4}, "sunlight_absorbed_by_an_opaque_piece_percent": 32, "daylight_through_a_10_nm_film_percent": 14, "width_of_hyperbolic_range_eV": 0.0, "absorption_of_a_small_sphere_in_water_um2_per_um3": {"400 to 700 nm": 13, "700 to 1350 nm": 4.3}, "mean_interband_ε2_from_800_to_2500_nm": 36}, "ground_state": {"method": "r²SCAN", "program": "dft", "energy_above_hull_meV_per_atom": 2, "magnetic_order": "none"}, "notes_on_the_results": {"notes": ["The free electrons' plasma energy is 5.08 eV (5.4 across c and 4.4 along c). The plasmon is given for light polarised across c, where the crystal conducts best. That polarisation's ε₁ first rises through zero at 6.95 eV, but with an ε₂ of 4.2 that is too damped to count as a plasmon. With such a loss a zero counts only if its width is under a fifth of its energy, and this one's width is 4.97 eV. The lowest zero that is sharp, or has little loss, is the plasmon at 19.74 eV.", "For light polarised across c, the ε₂ of the transitions between bands is already over 1 at 0.3 eV, the lowest energy that is looked at, so no onset is given. A clear window, in which it stays under 1 just above the plasmon, is looked for only where the plasmon lies under 5 eV.", "Between 0.5 and 5 eV, a small sphere of it in water absorbs with its most prominent peak at 4.59 eV, where its cross-section for each volume is 89 μm² per μm³ and ε is −2.4 + 5.2i for the polarisation that absorbs most. The sphere's plasmon needs ε₁ near −3.5 and a small ε₂.", "From 5.44 eV to 5.60 eV, ε₁ is negative for one polarisation and positive for another. But to count as hyperbolic it has to be larger in size than ε₂ in both, and no such range is 0.05 eV wide. Within that stretch it comes nearest at 5.47 eV, where ε is −0.12 + 5.4i across c and 0.09 + 5.3i along c."]}, "run_times": {"this_property": ["r²SCAN single point with independent-particle optics (16 atoms, 256 k-points, 128-point k-mesh for the optics, 268 bands, k·p interpolation between the k-points): 6.0 min on 4 vCPUs (Intel Xeon)."]}}